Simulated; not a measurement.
{"formula": "VMnAs", "space_group": "P4/nmm", "property": "surface energy and work function", "of": {"face": "(1 1 0)", "terminations": ["V, with MnAs at 1.32 Å beneath it as cut", "MnAs, with V at 1.32 Å beneath it as cut"]}, "method": {"name": "r²SCAN on a slab", "program": "dft", "known_error": "In our r²SCAN tests on four faces of Fe and Ni, work functions were 0.25 to 1.0 eV too low, and Fe's mean surface energy matched measurement; other magnets' are untested."}, "notes": ["The slab was started in the crystal's magnetic order, and no other was tried at the face.", "The surface stress is rough: in our test on one face of a metal, it went from 0.8 to 1.9 N/m with the mesh and the thickness.", "The moments are sizes, for each element's outermost atoms, however deep those lie. Each is within a sphere whose radius is about 0.4 of its atom's shortest bond, so a change in that bond at the face changes the value by that alone.", "The cut breaks 11.8 Mn–As (2.67 Å), 11.8 V–As (2.55 Å), 11.8 V–Mn (2.88 Å) and 5.9 V–V (2.63 Å) bonds per nm², for the two new faces together.", "The slab's two sides differ, so its energy and stress are their means, and any pair of numbers is in the order of the terminations.", "The slab is bare and stoichiometric. A learned potential (PET-OMat) chose its cut and starting positions, from which r²SCAN relaxed it, with its middle held. A reconstruction may have been missed, and no other thickness was tried.", "The remaining notes are on the crystal's structure and ground state.", "r²SCAN can give a metal moments that are too large, or that the real one lacks, and can choose the wrong order.", "r²SCAN's large moments on Mn made several metals' volumes over 5% too large in our tests."], "caution": "The crystal's structure or ground state is in some doubt; see the notes after the results.", "structure": {"origin_choice": 2, "cell": {"a": 3.723, "c": 6.461}, "sites": [["V", "2a", 0.75, 0.25, 0], ["Mn", "2c", 0.25, 0.25, 0.3411], ["As", "2c", 0.25, 0.25, 0.7308]], "relaxed_in": "r²SCAN", "starting_structure": "a measured one from the Crystallography Open Database", "slab": {"atoms": 30, "thickness_A": 13.2, "surface_cell": {"a": 5.27, "b": 6.46, "gamma": 90.0}}}, "values": {"mean_surface_energy_J_per_m2": 1.44, "work_function_eV": [3.99, 4.05], "mean_tensile_surface_stress_averaged_over_directions_N_per_m": 0.5, "outer_atoms_move_out_from_slab_middle_A": [{"V": -0.08}, {"Mn": -0.13, "As": {"least": -0.04, "greatest": 0.07}}], "moment_within_spheres_of_topmost_atoms_μB": [{"Mn": 3.79}, {"Mn": 4.03}], "their_moment_within_spheres_in_the_crystal_μB": [{"Mn": 3.77}, {"Mn": 3.77}]}, "ground_state": {"method": "r²SCAN", "program": "dft", "energy_above_hull_meV_per_atom": 0, "magnetic_order": "antiferromagnetic"}, "notes_on_the_results": {"notes": ["Another cut of this face gives 1.45 J/m².", "The remaining notes are on the crystal's structure and ground state.", "Learned potentials relaxed some other structures of this formula and put them higher, and DFT didn't calculate them, so one may still be lower."]}, "run_times": {"this_property": ["The learned potential PET-OMat, first guess at the structure, which DFT may not use (6 atoms): 9 s on 4 vCPUs (Intel Xeon).", "The learned potential PET-OMat, screening and relaxations of candidate slabs, 3 runs (at most 96 atoms): from 33 s (1 face) to 3.0 min (12 faces) on 16 vCPUs, summing to 4.7 min.", "r²SCAN relaxation in a fixed cell, 4 runs (spin-polarised, cell with vacuum): from 18 s (12 atoms, 100 k-points, 4 steps) to 7.8 min (60 atoms, 21 k-points, 6 steps) on 16 vCPUs (AMD EPYC), summing to 15 min.", "r²SCAN single point, 8 runs (spin-polarised): from 16 s (6 atoms, 2,475 k-points) to 5.0 min (60 atoms, 55 k-points, cell with vacuum) on 16 vCPUs (AMD EPYC), summing to 11 min.", "Together these used 8.2 vCPU-hours.", "These runs were for 4 cuts of its faces together."]}}